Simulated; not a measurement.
{"formula": "SrC6", "space_group": "P6_3/mmc", "property": "Bader charges", "method": {"name": "r²SCAN, with Bader's analysis of the density", "program": "our DFT code", "known_error": "In our tests on over 100 crystals, our DFT code's and VASP's mean charges of an element differed by 0.01 e in the median, and by about 0.3 e at most, in perchlorates, where our DFT code's match a calculation with all the electrons."}, "notes": ["A Bader charge is not an oxidation state: in a salt it's usually smaller, and in an alloy it also counts how the atoms share the space.", "Our own script averages the atoms' charges, and gives any maximum of the density on a bond between two like atoms of a non-metal or metalloid to those atoms.", "Electrons between the atoms, as in an electride, count as an atom's unless the density has a maximum there."], "values": {"mean_charges_e": {"Sr": 1.2, "C": -0.2}, "mean_basin_volumes_Å3": {"Sr": 24.9, "C": 9.1}}, "structure": {"cell": {"a": 4.319, "c": 9.847}, "sites": [["Sr", "2c", "1/3", "2/3", 0.25], ["C", "12i", 0.3334, 0, 0]], "relaxed_in": "r²SCAN", "starting_structure": "a calculated one from the Materials Project"}, "ground_state": {"method": "r²SCAN", "program": "our DFT code", "energy_above_hull_meV_per_atom": 0, "magnetic_order": "none"}, "run_times": {"this_property": ["Our DFT code, r²SCAN single point with Bader charges (14 atoms, 720 k-points): 14 s on 4 vCPUs (AMD EPYC)."]}}